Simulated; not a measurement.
{"formula": "Cs2CdNiF6", "space_group": "Fm-3m", "property": "effective masses", "method": {"name": "r²SCAN+U without spin–orbit coupling or phonons, as the bare bands' conductivity masses, averaged over each edge's carriers at 300 K", "program": "The DFT code and BoltzTraP2 26.3.1", "known_error": "We have no test on magnets, whose masses depend strongly on the functional and the U."}, "notes": ["The distance to the next band is the least at one k-point, among the states within 0.1 eV of the edge.", "The masses are averaged over magnetic domains.", "The moments are held in their order, which a real crystal may have lost at 300 K. Another order, even of nearly the same energy, can halve or double a heavy mass.", "These masses can depend strongly on the U, and with the same U two codes differed by a quarter in one of our tests. Real carriers in such a crystal may hop as small polarons, which are left out.", "The remaining notes are on the crystal's structure and ground state.", "In our tests on five chlorides and bromides, the gap in r²SCAN with a U was up to 1.5 eV too narrow. We have tested no fluoride, whose gap may be several eV too narrow.", "r²SCAN+U can choose the wrong magnetic order, or give one to a crystal that really has none."], "structure": {"cell": {"a": 8.641}, "sites": [["Cs", "8c", 0.25, 0.25, 0.25], ["Cd", "4a", 0, 0, 0], ["Ni", "4b", 0.5, 0.5, 0.5], ["F", "24e", 0.2624, 0, 0]], "relaxed_in": "r²SCAN+U (U = 2.4 eV on Ni)", "starting_structure": "a calculated one from the Alexandria database"}, "values": {"electron_mass_mₑ": 0.56, "electron_density_of_states_mass_mₑ": 0.54, "effective_density_of_conduction_states_at_300_K_per_cm3": 1e+19, "distance_to_the_next_conduction_band_of_its_spin_eV": 0.23, "hole_mass_mₑ": 1.2, "hole_density_of_states_mass_mₑ": 2.5, "effective_density_of_valence_states_at_300_K_per_cm3": 1e+20, "distance_to_the_next_valence_band_of_its_spin_eV": 0.18}, "ground_state": {"method": "r²SCAN+U", "program": "dft", "energy_above_hull_meV_per_atom": 17, "magnetic_order": "antiferromagnetic"}, "notes_on_the_results": {"notes": ["The magnetic cell is twice as large as the crystal's primitive cell. That folds the bands, so the next band can be the same one, brought from another wavevector."]}, "run_times": {"this_property": ["r²SCAN+U single point with band energies, 7 runs (20 atoms, 108 k-points, spin-polarised): from 7 s (bands at 16 k-points) to 52 s (bands at 320 k-points) on 16 vCPUs, summing to 2.9 min.", "BoltzTraP2, band interpolation and Boltzmann transport (20 atoms, 14 bands, 237 irreducible k-points): 8 s on 4 vCPUs (Intel Xeon).", "Together these used 47 vCPU-minutes."]}}